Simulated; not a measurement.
{"subject": "A step of wet etching: the Si–Ge bond of SiH₂(OH)–Ge(GeH₃)₃, attacked in water by peracetic acid, as an oxidant, with 3 further water molecules", "context": "The cluster is a free molecule that stands for one site of SiGe, with no lattice to hold it. The etchant is met in mixtures of HF, H₂O₂ and acetic acid. Clusters and etchants are crossed systematically, so this needn't be a workable etch, and one step's rate isn't a film's etch rate.", "cluster_smiles": "O[SiH2:1][Ge:2]([GeH3])([GeH3])[GeH3]", "etchant_smiles": "[OH:3][O:4]C(C)=O", "numbered_atoms": "1 is the centre, 2 leaves it, and 3 or an atom like it attacks, and parts from 4. Protons on N, O, S and halogens are free to move, so the names are of the starting forms.", "total_charge": 0, "method": {"search": "A learned potential (OrbMol-v2), with a correction for the solvent that we fitted to DFT, searched at random for the complexes, intermediates and saddles, with protons passing directly or by way of the other molecules. It kept only paths on which the named etchant breaks the named bond, though a water may bind the centre too, and which leave the cluster's other bonds whole. So an attack by another of the molecules, on another bond or on a capping group may be faster. Most of that search ran on a quicker network that we taught to copy the potential, which then refined the lowest. All structures are closed shells, so no path by way of radicals, or of the solid's own electrons and holes, was searched.", "structures_and_vibrations": "B3LYP-D4 in PySCF, in a C-PCM continuum of water with SMD's radii (but at least 2 Å for metals), then converged the lowest candidates, followed each saddle downhill to both its ends by relaxations in short steps, and gave the vibrations, by differences of its forces. Its basis is def2-SVP on H to F, and def2-TZVP on heavier atoms without the main groups' f functions, with diffuse functions on N, chalcogens and halogens. Every structure, vibration and energy here is from DFT or beyond. ", "energies": "Final energies are single points by PySCF, in the def2-TZVPD basis with density fitting, in SMD's continuum of water at 25 °C, with SMD18's radii for Br and I and at least 2 Å for each metal. Elements past Kr have def2's scalar-relativistic core potentials, and there is no other relativity, no spin–orbit coupling and no counterpoise correction. The second continuum is C-PCM, with 1.2 times the van der Waals radii (1.32 Å for H, and at least 2.4 Å for metals) and no surface tensions. The values in a vacuum are on the same structures. There most ions with two or more negative charges don't bind their last electrons, which only the basis holds in.", "charges_and_bond_orders": "Charges, Wiberg's bond orders (both in intrinsic atomic orbitals) and frontier levels are ωB97M-V's in SMD. Atoms are numbered by their lines in that point's own structure, and angles are in degrees.", "free_energies": "A free energy adds to each method's energy the zero-point and thermal terms of a rigid rotor and harmonic oscillator, with Grimme's free-rotor entropy for soft modes, at 1 mol/L. Each state is the lowest arrangement that was found for it, with no symmetry number or entropy of conformers, so values are for one bond. Changes of conformer and of hydrogen bonds, the moves of protons away from an intermediate's centre or within the reactants' and products' complexes, and a metal's uptake of water are all taken to be fast.", "barriers_and_rates": "The barrier is the largest rise in free energy along the path, from the separate reactants, their complex, or any intermediate that is reached before that rise's top. B3LYP-D4, with estimated thermal terms, judges which minima off the path are so reached. But where such a minimum seemed deep enough to raise the barrier, and its way in lay within about 30 kJ/mol of that top, ωB97M-V at 25 °C settles it for all methods. Every method's barrier is along the path that is lowest by ωB97M-V, which needn't be its own lowest. Rates are Eyring's, with no tunnelling or recrossing. The continuum is that of pure water at 25 °C at every temperature, which is a rough stand-in for a hot or concentrated bath, and its own entropy is counted in the energy. Bringing molecules together costs a gas's entropy here, so a barrier from the separate reactants probably grows too fast with temperature, by roughly 15 kJ/mol in 100 K, and these rates give no reliable activation energy."}, "known_errors": "These calculations missed their check against measurements, in every method. On 31 measured rates of molecules in water, ωB97M-V's barriers are 13 kJ/mol (17%) off on average, which is over a hundredfold in rate. It orders 49 of 53 clearly different pairs of molecules' rates rightly, but its differences are about as far off as the measured ones are large. Against 19 etch rates of Si, Ge and their compounds, each taken as one site's barrier, it's 27 kJ/mol (30%) off, and orders only 16 of 21 clear pairs rightly, so it doesn't predict selectivities. Its 22 activation energies are 30 kJ/mol (51%) too low on average. No molecule tested an oxidation, fluoride's attack on Si, or any bond of Si or Ge but Si–O, and nothing tested HfO₂, ZrO₂, a low-k film or any III–V compound but AlN. For bonds of Ge, ωB97M-V rightly makes SiGe slower than Si in TMAH, but with a barrier 40 kJ/mol (46%) too high. That of Ge in H₂O₂ is 57 (83%) too high, which wrongly makes it slower than Si there, though it really etches far faster. In our oxidations by peroxides, ωB97M-V is on average 14 kJ/mol (about 12% of the barrier) above CCSD(T) at 100 highest saddles whose O–O is over 1.7 Å, by up to 49, but on average level with it at 292 shorter ones. So a barrier with a long O–O is probably too high, and its choice between two mechanisms with unlike O–O lengths is unreliable. The products' complex is the lowest oxidised form that was found, which may lie further steps beyond the last saddle. In our own tests, three new searches in place of the one, with an earlier and less thorough way of following them up, moved 102 barriers by 4 kJ/mol (6%) on average, 13 of them by over 10, and by at most 26. Converging and vibrating the structures again in a triple-zeta basis on every atom moved 21 smaller cases' barriers by 1.2 kJ/mol (1.4%) on average, and by at most 4. The forces leave out the grid's response. Adding it, on a finer grid, moved 34 structures' free energies by 0.3 kJ/mol on average (0.4% of a typical barrier), and by at most 3.", "separate_reactants": {"about": "The zero of every level is the cluster alone at 1 mol/L, and the etchant together with its waters at 1 mol/L, each in the continuum.", "cluster": {"centre": "Si2", "centre's_charge": 0.93, "centre's_neighbours": [{"atoms": "Si2–Ge3", "group": "Ge(Ge)(Ge)(Ge), which leaves", "length_ang": 2.387, "bond_order": 0.94, "charge": -0.2}, {"atoms": "Si2–O1", "group": "OH", "length_ang": 1.671, "bond_order": 0.75, "charge": -0.91, "hydrogen_bonds_accepted": 0, "angle_from_the_leaving_atom": 111}, {"atoms": "Si2–H8", "group": "H", "length_ang": 1.483, "bond_order": 0.93, "charge": -0.15, "angle_from_the_leaving_atom": 112}, {"atoms": "Si2–H9", "group": "H", "length_ang": 1.49, "bond_order": 0.9, "charge": -0.18, "angle_from_the_leaving_atom": 110}], "highest_filled_eV": -9.158, "lowest_empty_eV": 0.782, "imaginary_modes_counted_as_real_per_cm": ["22i"]}, "etchant_with_its_waters": {"molecules": "C₂H₄O₃ + 3 H₂O", "highest_filled_eV": -11.032}}, "mechanism": "oxidation in several steps", "lowest_path_found": [{"point": "the reactants' complex", "molecules": "Ge₄SiH₁₂O + C₂H₄O₃ + 3 H₂O", "free_energy_at_25_C_kJ_per_mol": {"ωB97M-V": 14.9, "PBE0-D3(BJ)": 14.6, "r²SCAN-D4": 15.9, "LC-ωPBE-D3(BJ)": 15.2, "ωB97M-V in C-PCM": 29.9}, "energy_without_thermal_terms_by_ωB97M-V_kJ_per_mol": -48.3, "centre": "Si2", "centre's_charge": 0.92, "centre's_neighbours": [{"atoms": "Si2–Ge3", "group": "Ge(Ge)(Ge)(Ge), which leaves", "length_ang": 2.396, "bond_order": 0.93, "charge": -0.2}, {"atoms": "Si2–O1", "group": "OH", "length_ang": 1.666, "bond_order": 0.74, "charge": -0.88, "hydrogen_bonds_accepted": 1, "angle_from_the_leaving_atom": 115}, {"atoms": "Si2–H16", "group": "H", "length_ang": 1.487, "bond_order": 0.91, "charge": -0.17, "angle_from_the_leaving_atom": 109}, {"atoms": "Si2–H17", "group": "H", "length_ang": 1.485, "bond_order": 0.92, "charge": -0.16, "angle_from_the_leaving_atom": 110}], "imaginary_modes_counted_as_real_per_cm": ["52i", "8i"]}, {"point": "saddle 1", "what": "Between the two ends of its descents, Si2–O7 forms and H27 moves from O7 to O14.", "unstable_mode_per_cm": "92i", "that_mode_mostly_changes": ["O7–H27", "Si2–O7", "O14–H27"], "free_energy_at_25_C_kJ_per_mol": {"ωB97M-V": 62.9, "PBE0-D3(BJ)": 62.7, "r²SCAN-D4": 56.6, "LC-ωPBE-D3(BJ)": 61.4, "ωB97M-V in C-PCM": 82.6}, "energy_without_thermal_terms_by_ωB97M-V_kJ_per_mol": -6.1, "note": "By ωB97M-V, with the thermal terms, it lies under a neighbouring minimum, and so is no barrier from that side.", "centre": "Si2", "centre's_charge": 0.92, "centre's_neighbours": [{"atoms": "Si2–Ge3", "group": "Ge(Ge)(Ge)(Ge), which leaves", "length_ang": 2.42, "bond_order": 0.9, "charge": -0.19}, {"atoms": "Si2–O1", "group": "OH", "length_ang": 1.75, "bond_order": 0.58, "charge": -0.9, "hydrogen_bonds_accepted": 1, "angle_from_the_leaving_atom": 98}, {"atoms": "Si2–O7", "group": "O(O)", "length_ang": 2.088, "bond_order": 0.3, "charge": -0.47, "hydrogen_bonds_accepted": 1, "angle_from_the_leaving_atom": 90}, {"atoms": "Si2–H16", "group": "H", "length_ang": 1.484, "bond_order": 0.9, "charge": -0.18, "angle_from_the_leaving_atom": 112}, {"atoms": "Si2–H17", "group": "H", "length_ang": 1.482, "bond_order": 0.89, "charge": -0.18, "angle_from_the_leaving_atom": 125}], "other_changing_bonds": [{"atoms": "O7–H27", "length_ang": 1.371, "bond_order": 0.29}, {"atoms": "O14–H27", "length_ang": 1.097, "bond_order": 0.54}]}, {"point": "intermediate 1", "what": "an adduct", "molecules": "Ge₄SiC₂H₁₅O₄⁻ + H₃O⁺ + 2 H₂O", "free_energy_at_25_C_kJ_per_mol": {"ωB97M-V": 64.6, "PBE0-D3(BJ)": 63.1, "r²SCAN-D4": 56.1, "LC-ωPBE-D3(BJ)": 63.4, "ωB97M-V in C-PCM": 90.6}, "energy_without_thermal_terms_by_ωB97M-V_kJ_per_mol": -10.1, "centre": "Si2", "centre's_charge": 0.95, "centre's_neighbours": [{"atoms": "Si2–Ge3", "group": "Ge(Ge)(Ge)(Ge), which leaves", "length_ang": 2.431, "bond_order": 0.87, "charge": -0.2}, {"atoms": "Si2–O1", "group": "OH", "length_ang": 1.786, "bond_order": 0.53, "charge": -0.9, "hydrogen_bonds_accepted": 1, "angle_from_the_leaving_atom": 95}, {"atoms": "Si2–O7", "group": "O(O)", "length_ang": 1.922, "bond_order": 0.41, "charge": -0.53, "hydrogen_bonds_accepted": 1, "angle_from_the_leaving_atom": 92}, {"atoms": "Si2–H16", "group": "H", "length_ang": 1.488, "bond_order": 0.89, "charge": -0.19, "angle_from_the_leaving_atom": 112}, {"atoms": "Si2–H17", "group": "H", "length_ang": 1.49, "bond_order": 0.87, "charge": -0.19, "angle_from_the_leaving_atom": 127}]}, {"point": "saddle 2", "what": "Between the two ends of its descents, H32 moves from O12 to O13 and H33 moves from O13 to O1.", "unstable_mode_per_cm": "482i", "that_mode_mostly_changes": ["O13–H32", "O12–H32"], "free_energy_at_25_C_kJ_per_mol": {"ωB97M-V": 57.8, "PBE0-D3(BJ)": 55.1, "r²SCAN-D4": 47.4, "LC-ωPBE-D3(BJ)": 55.4, "ωB97M-V in C-PCM": 81.0}, "energy_without_thermal_terms_by_ωB97M-V_kJ_per_mol": -9.2, "note": "By ωB97M-V, with the thermal terms, it lies under a neighbouring minimum, and so is no barrier from that side.", "centre": "Si2", "centre's_charge": 0.94, "centre's_neighbours": [{"atoms": "Si2–Ge3", "group": "Ge(Ge)(Ge)(Ge), which leaves", "length_ang": 2.43, "bond_order": 0.88, "charge": -0.2}, {"atoms": "Si2–O1", "group": "OH", "length_ang": 1.798, "bond_order": 0.52, "charge": -0.88, "hydrogen_bonds_accepted": 1, "angle_from_the_leaving_atom": 95}, {"atoms": "Si2–O7", "group": "O(O)", "length_ang": 1.909, "bond_order": 0.42, "charge": -0.53, "hydrogen_bonds_accepted": 1, "angle_from_the_leaving_atom": 92}, {"atoms": "Si2–H16", "group": "H", "length_ang": 1.488, "bond_order": 0.9, "charge": -0.19, "angle_from_the_leaving_atom": 112}, {"atoms": "Si2–H17", "group": "H", "length_ang": 1.489, "bond_order": 0.87, "charge": -0.19, "angle_from_the_leaving_atom": 127}], "other_changing_bonds": [{"atoms": "O1–H33", "length_ang": 1.552, "bond_order": 0.18}, {"atoms": "O12–H32", "length_ang": 1.173, "bond_order": 0.45}, {"atoms": "O13–H32", "length_ang": 1.25, "bond_order": 0.39}, {"atoms": "O13–H33", "length_ang": 1.026, "bond_order": 0.66}], "other_imaginary_modes_counted_as_real_per_cm": ["9i"]}, {"point": "intermediate 2", "what": "an adduct", "molecules": "Ge₄SiC₂H₁₆O₄ + 3 H₂O", "free_energy_at_25_C_kJ_per_mol": {"ωB97M-V": 30.2, "PBE0-D3(BJ)": 35.8, "r²SCAN-D4": 33.6, "LC-ωPBE-D3(BJ)": 30.9, "ωB97M-V in C-PCM": 46.7}, "energy_without_thermal_terms_by_ωB97M-V_kJ_per_mol": -41.1, "centre": "Si2", "centre's_charge": 0.87, "centre's_neighbours": [{"atoms": "Si2–Ge3", "group": "Ge(Ge)(Ge)(Ge), which leaves", "length_ang": 2.406, "bond_order": 0.93, "charge": -0.18}, {"atoms": "Si2–O1", "group": "OH₂", "length_ang": 2.11, "bond_order": 0.29, "charge": -0.72, "hydrogen_bonds_accepted": 0, "angle_from_the_leaving_atom": 92}, {"atoms": "Si2–O7", "group": "O(O)", "length_ang": 1.807, "bond_order": 0.51, "charge": -0.52, "hydrogen_bonds_accepted": 1, "angle_from_the_leaving_atom": 99}, {"atoms": "Si2–H16", "group": "H", "length_ang": 1.479, "bond_order": 0.92, "charge": -0.16, "angle_from_the_leaving_atom": 114}, {"atoms": "Si2–H17", "group": "H", "length_ang": 1.477, "bond_order": 0.91, "charge": -0.15, "angle_from_the_leaving_atom": 124}]}, {"point": "saddle 3", "what": "Between the two ends of its descents, Si2–O8 forms, Ge3–O7 forms, Si2–Ge3 breaks and O7–O8 breaks.", "unstable_mode_per_cm": "470i", "that_mode_mostly_changes": ["O7–O8", "Ge3–O7"], "free_energy_at_25_C_kJ_per_mol": {"ωB97M-V": 73.6, "PBE0-D3(BJ)": 62.9, "r²SCAN-D4": 34.4, "LC-ωPBE-D3(BJ)": 93.3, "ωB97M-V in C-PCM": 88.9}, "energy_without_thermal_terms_by_ωB97M-V_kJ_per_mol": 5.7, "centre": "Si2", "centre's_charge": 0.99, "centre's_neighbours": [{"atoms": "Si2–Ge3", "group": "Ge(Ge)(Ge)(Ge), which leaves", "length_ang": 2.511, "bond_order": 0.7, "charge": -0.13}, {"atoms": "Si2–O1", "group": "OH₂", "length_ang": 1.903, "bond_order": 0.41, "charge": -0.71, "hydrogen_bonds_accepted": 0, "angle_from_the_leaving_atom": 92}, {"atoms": "Si2–O7", "group": "O(O)", "length_ang": 1.73, "bond_order": 0.6, "charge": -0.56, "hydrogen_bonds_accepted": 0, "angle_from_the_leaving_atom": 71}, {"atoms": "Si2–O8", "group": "O(C)(O)", "length_ang": 2.836, "bond_order": 0.05, "charge": -0.34, "hydrogen_bonds_accepted": 0, "angle_from_the_leaving_atom": 104}, {"atoms": "Si2–H16", "group": "H", "length_ang": 1.48, "bond_order": 0.9, "charge": -0.17, "angle_from_the_leaving_atom": 112}, {"atoms": "Si2–H17", "group": "H", "length_ang": 1.479, "bond_order": 0.89, "charge": -0.18, "angle_from_the_leaving_atom": 134}], "other_changing_bonds": [{"atoms": "Ge3–O7", "length_ang": 2.546, "bond_order": 0.17}, {"atoms": "O7–O8", "length_ang": 1.669, "bond_order": 0.7}], "other_imaginary_modes_counted_as_real_per_cm": ["40i"]}, {"point": "the products' complex", "molecules": "Ge₄SiH₁₂O₂ + C₂H₄O₂ + 3 H₂O", "free_energy_at_25_C_kJ_per_mol": {"ωB97M-V": -430.5, "PBE0-D3(BJ)": -412.8, "r²SCAN-D4": -417.2, "LC-ωPBE-D3(BJ)": -425.6, "ωB97M-V in C-PCM": -420.4}, "energy_without_thermal_terms_by_ωB97M-V_kJ_per_mol": -498.4, "centre": "Si2", "centre's_charge": 1.36, "centre's_neighbours": [{"atoms": "Si2–Ge3", "group": "Ge(Ge)(Ge)(Ge)(O), which leaves", "length_ang": 3.243, "bond_order": 0, "charge": 0.43}, {"atoms": "Si2–O1", "group": "OH", "length_ang": 1.649, "bond_order": 0.75, "charge": -0.91, "hydrogen_bonds_accepted": 1}, {"atoms": "Si2–O7", "group": "O(Ge)", "length_ang": 1.636, "bond_order": 0.78, "charge": -0.95, "hydrogen_bonds_accepted": 1}, {"atoms": "Si2–H16", "group": "H", "length_ang": 1.482, "bond_order": 0.86, "charge": -0.21}, {"atoms": "Si2–H17", "group": "H", "length_ang": 1.478, "bond_order": 0.89, "charge": -0.19}]}], "barrier": {"at_25_C_kJ_per_mol": {"ωB97M-V": 73.6, "PBE0-D3(BJ)": 63.1, "r²SCAN-D4": 56.6, "LC-ωPBE-D3(BJ)": 93.3, "ωB97M-V in C-PCM": 90.6}, "range_over_the_methods_kJ_per_mol": 36.7, "that_range_as_percent_of_ωB97M-V's_barrier": 50, "by_ωB97M-V_it_runs": "from the separate reactants to saddle 3", "its_parts_by_ωB97M-V_kJ_per_mol": {"energy_in_a_vacuum": 18.2, "the_continuum": -12.5, "zero_point_energy": 7.3, "thermal_enthalpy": -0.9, "minus_T_times_entropy": 61.5}, "the_same_rise_by_the_structures'_B3LYP-D4_kJ_per_mol": 60.3}, "rates": [{"celsius": 25, "barrier_by_ωB97M-V_kJ_per_mol": 73.6, "log10_of_the_rate_per_second_with_1_mol_per_L_of_etchant": {"ωB97M-V": -0.1, "PBE0-D3(BJ)": 1.7, "r²SCAN-D4": 2.9, "LC-ωPBE-D3(BJ)": -3.5, "ωB97M-V in C-PCM": -3.1}, "log10_of_the_dilute_rate_constant_from_the_separate_reactants_by_ωB97M-V_L_per_mol_s": -0.1}, {"celsius": 80, "barrier_by_ωB97M-V_kJ_per_mol": 84.7, "log10_of_the_rate_per_second_with_1_mol_per_L_of_etchant": {"ωB97M-V": 0.3, "PBE0-D3(BJ)": 1.7, "r²SCAN-D4": 2.7, "LC-ωPBE-D3(BJ)": -2.6, "ωB97M-V in C-PCM": -2.4}}], "net_reaction": {"about": "That bond's reaction with the neutral reagent, between separate molecules in the continuum with no explicit water, each at 1 mol/L but for water, which is pure. The path's own products may differ from these, as by taking up water. Against eight measured equilibria, ωB97M-V's net reactions are 28 kJ/mol (109%) too favourable for the four in which HF replaces a borate's OH, and 6 (47%) off on average for the rest.", "smiles": "CC(=O)OO + O[SiH2][Ge]([GeH3])([GeH3])[GeH3] >> CC(=O)O + O[SiH2][O][Ge]([GeH3])([GeH3])[GeH3]", "free_energy_at_25_C_kJ_per_mol": {"ωB97M-V": -443.7, "PBE0-D3(BJ)": -418.8, "r²SCAN-D4": -424.9, "LC-ωPBE-D3(BJ)": -436.0, "ωB97M-V in C-PCM": -438.1}, "energy_without_thermal_terms_by_ωB97M-V_kJ_per_mol": -450.2}, "other_saddles_or_held_points": {"about": "These are the structures' own B3LYP-D4 energies, with no thermal terms, above the reactants' complex. None is on the paths above.", "list": [{"between": ["the products' complex", "intermediate 1"], "is_a_saddle": true, "energy_kJ_per_mol": 41.8, "changing_bonds_ang": ["Si–Ge 2.48", "Si–O 1.80", "Ge–O 2.71", "O–O 1.56"]}]}, "starts_in_the_search": 7653, "series": ["SiH₂(OH) bound to a larger piece of Si or SiGe, in which what changes is the group that leaves", "SiH₂(OH)–Ge(GeH₃)₃ with each etchant"], "structures_ang": {"the separate cluster": ["O -2.605 1.214 1.399", "Si -1.359 1.763 0.431", "Ge 0.138 -0.005 -0.145", "Ge 2.057 0.851 -1.386", "Ge 0.917 -1.064 1.913", "Ge -1.020 -1.677 -1.494", "H -2.370 0.685 2.178", "H -2.038 2.332 -0.759", "H -0.616 2.856 1.118", "H 1.610 1.502 -2.712", "H 2.820 1.908 -0.560", "H 3.032 -0.299 -1.718", "H 1.787 -2.298 1.595", "H -0.278 -1.527 2.774", "H 1.761 -0.081 2.753", "H -0.072 -2.844 -1.841", "H -1.530 -1.062 -2.815", "H -2.233 -2.254 -0.732"], "the reactants' complex": ["O -2.298 -0.783 0.256", "Si -1.392 -1.650 -0.841", "Ge 0.919 -1.031 -0.961", "Ge 1.414 -0.032 -3.139", "Ge 1.672 0.530 0.753", "Ge 2.279 -3.055 -0.785", "O -2.493 1.982 0.752", "O -1.656 2.947 0.110", "C -1.190 2.518 -1.089", "C -0.318 3.563 -1.714", "O -1.459 1.433 -1.555", "O -1.735 -1.102 2.951", "O -1.304 1.559 3.020", "O 0.560 -2.681 2.817", "H -2.299 0.196 0.166", "H -1.993 -1.563 -2.198", "H -1.509 -3.052 -0.367", "H 0.193 -0.115 -4.080", "H 2.587 -0.770 -3.823", "H 1.812 1.452 -3.002", "H 0.837 1.823 0.782", "H 3.137 0.917 0.455", "H 1.635 -0.085 2.169", "H 1.879 -3.919 0.433", "H 2.121 -3.931 -2.048", "H 3.776 -2.702 -0.641", "H 1.253 -2.033 2.607", "H -0.328 4.503 -1.150", "H -0.657 3.730 -2.746", "H 0.706 3.162 -1.751", "H -0.928 -1.667 2.942", "H -2.005 -1.060 2.005", "H -1.378 0.567 3.083", "H -0.356 1.737 2.911", "H -2.010 1.862 1.646", "H 0.529 -3.251 2.032"], "saddle 1": ["O 0.114 -0.460 3.200", "Si 0.491 0.546 1.819", "Ge -1.094 -0.409 0.260", "Ge -3.093 1.002 0.314", "Ge -1.860 -2.605 1.019", "Ge -0.584 -0.731 -2.110", "O 1.377 1.613 0.258", "O 0.396 2.295 -0.535", "C 0.896 2.901 -1.625", "C -0.195 3.586 -2.395", "O 2.073 2.876 -1.927", "O 2.108 -2.393 -0.026", "O 1.514 -2.732 2.609", "O 2.718 -0.086 -0.916", "H -0.823 -0.575 3.423", "H 0.052 1.871 2.323", "H 1.931 0.198 1.890", "H -3.549 1.278 1.767", "H -2.847 2.373 -0.357", "H -4.280 0.335 -0.420", "H -0.812 -3.706 0.736", "H -3.158 -3.018 0.284", "H -2.165 -2.632 2.534", "H 0.120 -2.090 -2.335", "H -1.902 -0.767 -2.918", "H 0.313 0.357 -2.732", "H 2.088 0.692 -0.467", "H -1.176 3.457 -1.922", "H 0.050 4.657 -2.469", "H -0.212 3.167 -3.412", "H 1.310 -2.713 -0.477", "H 1.911 -2.485 0.946", "H 0.979 -1.958 2.921", "H 2.307 -2.732 3.165", "H 2.450 -1.021 -0.547", "H 2.554 -0.089 -1.875"], "intermediate 1": ["O 0.166 -0.457 3.108", "Si 0.520 0.655 1.756", "Ge -1.062 -0.359 0.214", "Ge -3.113 0.977 0.230", "Ge -1.803 -2.586 0.914", "Ge -0.506 -0.650 -2.149", "O 1.327 1.688 0.350", "O 0.343 2.425 -0.399", "C 0.826 2.975 -1.521", "C -0.258 3.693 -2.272", "O 1.989 2.887 -1.871", "O 2.014 -2.551 0.063", "O 1.526 -2.638 2.503", "O 2.773 -0.304 -0.836", "H -0.769 -0.607 3.317", "H -0.034 1.890 2.375", "H 1.963 0.314 1.900", "H -2.903 2.372 -0.401", "H -4.256 0.288 -0.554", "H -3.627 1.206 1.672", "H -0.768 -3.678 0.551", "H -3.126 -2.979 0.212", "H -2.053 -2.681 2.437", "H 0.301 -1.953 -2.369", "H -1.803 -0.787 -2.985", "H 0.311 0.504 -2.763", "H 2.227 0.466 -0.528", "H -1.209 3.691 -1.725", "H 0.069 4.726 -2.463", "H -0.391 3.190 -3.242", "H 1.178 -2.783 -0.381", "H 1.824 -2.552 1.116", "H 0.986 -1.842 2.802", "H 2.339 -2.624 3.032", "H 2.302 -1.610 -0.288", "H 2.697 -0.306 -1.803"], "saddle 2": ["O 0.211 -0.509 3.070", "Si 0.541 0.646 1.731", "Ge -1.055 -0.353 0.195", "Ge -3.099 0.994 0.197", "Ge -1.817 -2.571 0.899", "Ge -0.476 -0.653 -2.161", "O 1.323 1.710 0.353", "O 0.331 2.462 -0.370", "C 0.793 3.001 -1.507", "C -0.306 3.712 -2.242", "O 1.946 2.898 -1.883", "O 2.005 -2.575 0.118", "O 1.522 -2.647 2.490", "O 2.801 -0.290 -0.848", "H -0.719 -0.668 3.294", "H -0.017 1.851 2.402", "H 1.984 0.302 1.861", "H -2.889 2.379 -0.458", "H -4.247 0.295 -0.570", "H -3.605 1.247 1.638", "H -0.788 -3.674 0.556", "H -3.136 -2.958 0.187", "H -2.084 -2.652 2.421", "H 0.365 -1.936 -2.363", "H -1.763 -0.827 -3.003", "H 0.316 0.519 -2.775", "H 2.254 0.481 -0.557", "H -1.185 3.877 -1.608", "H 0.080 4.667 -2.626", "H -0.596 3.085 -3.100", "H 1.177 -2.799 -0.342", "H 1.787 -2.579 1.270", "H 0.980 -1.826 2.780", "H 2.346 -2.636 3.003", "H 2.296 -1.666 -0.238", "H 2.723 -0.308 -1.814"], "intermediate 2": ["O 0.124 -0.533 3.186", "Si 0.586 0.709 1.544", "Ge -1.022 -0.421 0.155", "Ge -3.076 0.907 0.237", "Ge -1.670 -2.660 0.890", "Ge -0.412 -0.628 -2.201", "O 1.354 1.754 0.285", "O 0.340 2.522 -0.386", "C 0.789 3.098 -1.519", "C -0.326 3.829 -2.207", "O 1.934 3.008 -1.908", "O 2.161 -2.516 0.071", "O 1.516 -2.718 2.718", "O 2.991 -0.119 -1.047", "H -0.812 -0.732 3.351", "H 0.014 1.788 2.378", "H 1.942 0.199 1.829", "H -2.890 2.291 -0.423", "H -4.227 0.184 -0.499", "H -3.528 1.142 1.696", "H -0.599 -3.716 0.545", "H -2.976 -3.073 0.174", "H -1.932 -2.720 2.411", "H 0.515 -1.842 -2.428", "H -1.694 -0.868 -3.032", "H 0.287 0.620 -2.772", "H 2.418 0.619 -0.748", "H 0.027 4.833 -2.484", "H -0.565 3.280 -3.132", "H -1.224 3.895 -1.582", "H 1.332 -2.719 -0.390", "H 1.770 -2.639 1.761", "H 0.982 -3.526 2.768", "H 0.589 -1.420 3.068", "H 2.446 -1.648 -0.307", "H 2.836 -0.178 -2.002"], "saddle 3": ["O 0.638 0.156 -2.389", "Si 0.035 1.108 -0.855", "Ge 1.203 -0.481 0.700", "Ge 1.352 -2.750 -0.218", "Ge 0.236 -0.773 2.921", "Ge 3.449 0.425 1.045", "O -0.503 1.408 0.761", "O -1.582 2.677 0.866", "C -2.824 2.252 0.915", "C -3.814 3.387 1.047", "O -3.176 1.076 0.863", "O 3.168 -0.434 -2.754", "O -2.344 -1.417 -0.112", "O -1.169 -1.723 -2.578", "H 1.607 -0.104 -2.503", "H 0.884 2.277 -1.176", "H -1.291 1.114 -1.510", "H 1.777 -2.802 -1.699", "H 2.396 -3.541 0.605", "H -0.002 -3.478 -0.079", "H -1.239 -1.220 2.813", "H 0.992 -1.856 3.728", "H 0.282 0.538 3.735", "H 4.264 -0.474 2.002", "H 3.369 1.838 1.665", "H 4.260 0.548 -0.267", "H -0.829 -2.630 -2.610", "H -4.398 3.228 1.967", "H -4.505 3.341 0.192", "H -3.326 4.368 1.081", "H 3.671 -0.063 -2.008", "H -2.530 -0.510 0.219", "H -1.751 -1.803 0.551", "H 0.043 -0.644 -2.561", "H 3.273 -1.396 -2.660", "H -1.618 -1.645 -1.697"], "the products' complex": ["O 2.579 0.731 -0.016", "Si 1.718 1.823 -0.903", "Ge -1.381 1.284 -0.111", "Ge -0.924 2.286 2.086", "Ge -1.962 -1.095 -0.015", "Ge -2.932 2.605 -1.457", "O 0.174 1.333 -1.137", "O 1.215 -2.441 1.531", "C 1.016 -1.440 2.358", "C 0.271 -1.807 3.608", "O 1.427 -0.295 2.150", "O -0.290 -0.180 -3.382", "O 1.105 -2.473 -2.862", "O 2.573 -1.973 -0.609", "H 2.175 0.373 0.822", "H 1.726 3.144 -0.232", "H 2.386 1.887 -2.220", "H -1.312 1.294 3.198", "H -1.774 3.564 2.243", "H 0.561 2.661 2.232", "H -2.049 -1.568 1.448", "H -3.333 -1.324 -0.686", "H -0.900 -1.926 -0.754", "H -3.085 1.981 -2.858", "H -4.315 2.645 -0.775", "H -2.409 4.048 -1.610", "H -0.117 0.411 -2.611", "H 1.004 -2.182 4.342", "H -0.457 -2.604 3.415", "H -0.222 -0.921 4.028", "H 0.589 -1.655 -3.076", "H 0.028 0.311 -4.155", "H 2.031 -2.156 -1.419", "H 0.434 -3.146 -2.671", "H 2.698 -0.999 -0.593", "H 1.750 -2.194 0.688"]}, "run_times": ["search by a learned potential (OrbMol-v2) plus a model of solvation (36 atoms): 855 s on 32 vCPUs (Intel Xeon).", "convergence of saddles, with the descents to their ends, by B3LYP-D4 in C-PCM water, in PySCF, 4 runs (36 atoms): 2,156 to 4,509 s each on 16 vCPUs (AMD EPYC, Intel Xeon).", "relaxation of the lowest candidates by B3LYP-D4 in C-PCM water, in PySCF, 4 runs (36 atoms): 808 to 1,807 s each on 16 vCPUs (AMD EPYC, Intel Xeon).", "vibrations by B3LYP-D4 in C-PCM water, in PySCF, 14 runs (36 atoms): 1,120 to 1,596 s each on 32 vCPUs (AMD EPYC, Intel Xeon).", "def2-TZVPD single points in PySCF, in four functionals in SMD water, and in ωB97M-V also in C-PCM and a vacuum, 8 runs (36 atoms): 761 to 1,088 s each on 16 vCPUs (AMD EPYC, Intel Xeon).", "search by a learned potential (OrbMol-v2) plus a model of solvation, 3 runs (18 to 19 atoms): 168 to 634 s each on 16 vCPUs (AMD EPYC).", "relaxation of the lowest candidates by B3LYP-D4 in C-PCM water, in PySCF, 2 runs (18 to 19 atoms): 351 to 490 s each on 8 vCPUs (AMD EPYC, Intel Xeon).", "vibrations by B3LYP-D4 in C-PCM water, in PySCF, 3 runs (18 to 19 atoms): 214 to 645 s each on 16 vCPUs (AMD EPYC, Intel Xeon).", "relaxation of the lowest candidates by B3LYP-D4 in C-PCM water, in PySCF, 3 runs (8 to 18 atoms): 30 to 246 s each on 4 vCPUs (AMD EPYC).", "search by a learned potential (OrbMol-v2) plus a model of solvation, 2 runs (8 to 9 atoms): 22 to 279 s each on 4 vCPUs (AMD EPYC).", "vibrations by B3LYP-D4 in C-PCM water, in PySCF, 2 runs (8 to 9 atoms): 50 to 58 s each on 4 vCPUs (AMD EPYC).", "def2-TZVPD single points in PySCF, in four functionals in SMD water, and in ωB97M-V also in C-PCM and a vacuum, 5 runs (8 to 19 atoms): 44 to 554 s each on 4 vCPUs (AMD EPYC)."]}